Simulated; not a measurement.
{"formula": "CuPS", "space_group": "Pnma", "property": "relaxed structure and formation energy", "method": {"name": "r²SCAN", "program": "dft", "known_error": "On compounds other than oxides and halides in our tests, it missed measured formation enthalpies by 0.06 eV per atom and volumes by 1.6% on average. Its competing phases and elements may have used one too. Put on one zero, their energies agreed within 0.13 meV per atom in nine of ten, but about one magnetic run in fifty ended in another state."}, "notes": ["A learned potential took the relaxation's first steps, and DFT finished it. No distortion of lower symmetry was looked for, except any that an order of spins or orbitals brings, so the crystal may be unstable against one.", "The hull is built from a list of measured and predicted phases of these elements, in the same method. Most of those were relaxed by a learned potential and then loosely by DFT, which in a few left the potential's cell as it was.", "In our tests the cohesive energies of 22 transition metals missed by 0.4 eV per atom on average, and a compound carries its elements' errors in proportion.", "Our list of phases has no other structure of this formula, so none was compared.", "r²SCAN puts Cu's and Ag's filled d levels too high, so such a compound's gap is typically 0.6 to 1.1 eV too narrow, and can close."], "caution": "Some of these results are doubtful; see the notes after them.", "values": {"formation_energy_eV_per_atom": -0.297, "energy_above_hull_meV_per_atom": 3, "cohesive_energy_eV_per_atom": 3.71, "band_gap_eV": 0.0, "states_at_fermi_level_per_eV_per_atom": 0.04, "unenhanced_sommerfeld_coefficient_mJ_per_K2_per_mol_of_atoms": 0.08, "density_g_per_cm3": 4.05, "volume_Å3_per_atom": 17.3, "magnetic_order": "none", "dimensions_of_bonding": 3, "is_polar": false, "nearest_neighbours_Å": {"P–S": 2.12, "Cu–P": 2.2}, "neighbours": {"Cu": "1 P at 2.20 Å and 3 S (1 at 2.27 and 2 at 2.31 Å) [CuPS₃ tetrahedron, angles 100 to 115°]", "P": "1 S at 2.12 Å, 1 Cu at 2.20 Å and 2 P at 2.31 Å", "S": "1 P at 2.12 Å and 3 Cu (1 at 2.27 and 2 at 2.31 Å)"}, "shortest_distances_of_other_pairs_Å": {"Cu–Cu": 3.55}, "lowest_mixture_of_other_formulas": [{"formula": "Cu3PS4", "space_group": "Pmn2_1", "share_of_atoms": 0.667, "formation_energy_eV_per_atom": -0.372, "structure_is_from": "the Materials Project"}, {"formula": "Cu2P7", "space_group": "C2/m", "share_of_atoms": 0.25, "formation_energy_eV_per_atom": -0.154, "structure_is_from": "the Materials Project"}, {"formula": "CuP2", "space_group": "P2_1/c", "share_of_atoms": 0.083, "formation_energy_eV_per_atom": -0.169, "structure_is_from": "the Materials Project"}], "energy_above_that_mixture_meV_per_atom": 3}, "structure": {"cell": {"a": 11.079, "b": 3.547, "c": 5.283}, "sites": [["Cu", "4c", 0.1598, 0.25, 0.0934], ["P", "4c", 0.0079, 0.25, 0.3611], ["S", "4c", 0.336, 0.25, 0.3136]], "relaxed_in": "r²SCAN", "before_relaxation": {"source": "a calculated one from the Alexandria database", "space_group": "Pnma", "cell": {"a": 11.145, "b": 3.593, "c": 5.308}, "sites": [["Cu", "4c", 0.1602, 0.25, 0.0883], ["P", "4c", 0.0083, 0.25, 0.3623], ["S", "4c", 0.3365, 0.25, 0.3123]]}}, "notes_on_the_results": {"notes": ["The states at the Fermi level are averaged over about 0.1 eV. Its bands overlap so little that this average may be what gives it most of them, so they and the Sommerfeld coefficient are only rough.", "The formation energy is relative to fcc Cu, black P (measured enthalpies start from red P or else from white P, which lies higher) and orthorhombic S₈.", "The relaxed crystal is itself among the listed phases, one built by analogy.", "No lower state came from starting with parallel spins.", "It has no gap, as the valence and conduction bands overlap, by at least 0.07 eV."]}, "run_times": {"relaxation_and_ground_state": ["The learned potential PET-MAD, first guess at the structure, which DFT may not use (12 atoms): 13 s on 4 vCPUs (AMD EPYC).", "r²SCAN single point, 5 runs (12 atoms): from 11 s (160 k-points, light settings) to 21 s (160 k-points, spin-polarised, light settings) on 4 vCPUs, summing to 90 s.", "r²SCAN relaxation (12 atoms, 210 k-points, 6 steps): 10 s on 16 vCPUs (AMD EPYC).", "r²SCAN single point with band energies, 2 runs (12 atoms, 216 k-points): 13 s (bands at 208 k-points) and 19 s (bands at 621 k-points) on 16 vCPUs (AMD EPYC).", "r²SCAN single point with band energies (12 atoms, 216 k-points, bands at 11 k-points): 13 s on 4 vCPUs (AMD EPYC).", "Together these used 19 vCPU-minutes."]}}